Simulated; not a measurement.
{"formula": "Sr2BiNbO6", "space_group": "Pn-3", "property": "elastic stiffness", "method": {"name": "r²SCAN, from the stresses under small strains with the atoms relaxed, at 0 K", "program": "dft", "known_error": "In our tests of r²SCAN on semiconductors and insulators without moments, the bulk modulus was typically 6% from the measured one (167 crystals), and the shear modulus 4%, mostly too high (57)."}, "notes": ["The values leave out spin–orbit coupling.", "The remaining notes are on the crystal's structure and ground state.", "With spin–orbit coupling a gap in r²SCAN is usually too narrow, so it needn't be nearer the real one than the gap without."], "caution": "Some of these results are doubtful; see the notes after them.", "values": {"bulk_modulus_GPa": null, "shear_modulus_GPa": null, "young_modulus_GPa": null, "poisson_ratio": null, "elastically_stable": null, "elastic_constants_GPa": null, "density_g_per_cm3": 6.38}, "structure": {"origin_choice": 2, "cell": {"a": 8.419}, "sites": [["Sr", "2a", 0.25, 0.25, 0.25], ["Sr", "6d", 0.25, 0.75, 0.75], ["Bi", "4b", 0, 0, 0], ["Nb", "4c", 0.5, 0.5, 0.5], ["O", "24h", 0.0364, 0.5449, 0.7703]], "relaxed_in": "r²SCAN", "starting_structure": "a calculated one from the Materials Project"}, "ground_state": {"method": "r²SCAN", "program": "dft", "energy_above_hull_meV_per_atom": 78, "magnetic_order": "none"}, "notes_on_the_results": {"notes": ["A strain of about 1% moves atoms by up to 0.67 Å, and that cell ends about 18 meV per atom below the relaxed crystal. So the crystal is unstable, or only a small barrier keeps it from a lower structure, and there are no reliable elastic constants. Atoms of the site O move furthest, one of them roughly along a, under the strain ε₂ = −1%, ε₅ = +1.5%.", "A linear fit to the stresses all the same gives, in GPa, C₁₁ = 237, C₁₂ = 79.4, C₄₄ = 50.8 (atoms relaxed under strains of about 1%). Hill's mean of those gives a bulk modulus of 132 GPa and a shear modulus of 60.6 GPa. These numbers may be far off, and don't count as results.", "That fit includes the lower structure's stress, so its numbers aren't this crystal's.", "The remaining notes are on the crystal's structure and ground state.", "The ground state's band edges weren't searched for again with spin–orbit coupling, so its gap with that may be too wide.", "Without spin–orbit coupling, a wide gap in r²SCAN of an oxide of Bi is typically within about 10% of the measured edge of absorption."]}, "run_times": {"this_property": ["r²SCAN relaxation in a fixed cell for the elastic constants, 2 runs (40 atoms, 32 k-points): 75 s (9 steps) and 1.7 min (11 steps) on 16 vCPUs (AMD EPYC)."]}}